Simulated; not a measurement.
{"series": "Adatoms on Ru(0001) under 3% of biaxial compression", "what_changes": "the adatom", "about": "These values are gathered from the members' own records, and the series may have further members that aren't given here. A pair of members is compared in the methods that have both. The methods disagree on it if two put it in opposite orders, each by more than any stated margin, and it's otherwise too close to tell if one is within that margin. Signs are counted likewise. A percentage is null where the mean size is within the margin. Agreement between methods doesn't show that they're right.", "quantities": [{"quantity": "barrier for hopping, in the easiest direction, in eV", "methods_and_checks": ["Plane-wave PAW in the DFT code. Sites and paths were searched on a learned potential that was corrected to each member's first method, and were converged in every semilocal one, while any hybrid's values are single points. A barrier for hopping is the highest saddle on the lowest route that was found from the adatom's lowest site to a copy of it, less that site's energy. On flat faces, mostly of metals, r²SCAN+rVV10's barriers have a median error of 26% against 87 measurements, which misses our mark of 20%. No strained, capped, alloyed or partly covered metal was among them."], "members": [{"member": "Al", "r²SCAN+rVV10": 0.144, "PBEsol": 0.131, "RPBE": 0.121}, {"member": "Ti", "r²SCAN+rVV10": 0.37, "PBEsol": 0.361, "RPBE": 0.333}, {"member": "Mn", "r²SCAN+rVV10": 0.117, "PBEsol": 0.163, "RPBE": 0.124}, {"member": "Co", "r²SCAN+rVV10": 0.149, "PBEsol": 0.258, "RPBE": 0.202}, {"member": "Ni", "r²SCAN+rVV10": 0.213, "PBEsol": 0.206, "RPBE": 0.179}, {"member": "Cu", "r²SCAN+rVV10": 0.105, "PBEsol": 0.107, "RPBE": 0.086}, {"member": "Mo", "r²SCAN+rVV10": 0.565, "PBEsol": 0.556, "RPBE": 0.521}, {"member": "Ru", "note": "Its own record lists a doubt.", "r²SCAN+rVV10": 0.315, "PBEsol": 0.448, "RPBE": 0.39}, {"member": "Ag", "r²SCAN+rVV10": 0.062, "PBEsol": 0.066, "RPBE": 0.051}, {"member": "Ta", "r²SCAN+rVV10": 0.519, "PBEsol": 0.507, "RPBE": 0.481}, {"member": "W", "r²SCAN+rVV10": 0.634, "PBEsol": 0.619, "RPBE": 0.593}, {"member": "Ir", "r²SCAN+rVV10": 0.397, "PBEsol": 0.397, "RPBE": 0.37}, {"member": "Pt", "r²SCAN+rVV10": 0.216, "PBEsol": 0.21, "RPBE": 0.186}, {"member": "Au", "r²SCAN+rVV10": 0.098, "PBEsol": 0.101, "RPBE": 0.079}], "agreement": {"margin": 0.02, "all methods": {"on_each_member's_sign": {"agree": 14, "disagree": 0}, "on_each_pair's_order": {"agree": 81, "disagree": 5, "too_close_to_tell": 5}}, "PBEsol against r²SCAN+rVV10": {"on_each_member's_sign": {"agree": 14, "disagree": 0}, "on_each_pair's_order": {"agree": 81, "disagree": 5, "too_close_to_tell": 5}, "mean_difference": 0.0161, "mean_absolute_difference_as_percent_of_the_mean_size": 9.4, "mean_absolute_difference_in_changes_between_members_as_percent_of_their_mean_size": 20.0}, "RPBE against r²SCAN+rVV10": {"on_each_member's_sign": {"agree": 14, "disagree": 0}, "on_each_pair's_order": {"agree": 81, "disagree": 2, "too_close_to_tell": 8}, "mean_difference": -0.0134, "mean_absolute_difference_as_percent_of_the_mean_size": 11.7, "mean_absolute_difference_in_changes_between_members_as_percent_of_their_mean_size": 16.5}}}, {"quantity": "adsorption energy, in eV", "methods_and_checks": ["Plane-wave PAW in the DFT code. Sites and paths were searched on a learned potential that was corrected to each member's first method, and were converged in every semilocal one, while any hybrid's values are single points. An adsorption energy is from the clean slab and the free atom, and is negative where the atom binds. Against 26 measured adsorption energies of metal atoms, nearly all on metals, r²SCAN+rVV10's median error is 26% (0.53 eV; always guessing the measured median gives 15%), and it binds too strongly in 21. That misses our mark of 10%."], "members": [{"member": "Al", "r²SCAN+rVV10": -4.219, "PBEsol": -4.229, "RPBE": -3.497}, {"member": "Ti", "r²SCAN+rVV10": -5.707, "PBEsol": -6.561, "RPBE": -5.467}, {"member": "Mn", "r²SCAN+rVV10": -3.531, "PBEsol": -3.862, "RPBE": -2.967}, {"member": "Co", "r²SCAN+rVV10": -3.92, "PBEsol": -4.635, "RPBE": -3.418}, {"member": "Ni", "r²SCAN+rVV10": -3.946, "PBEsol": -4.63, "RPBE": -3.531}, {"member": "Cu", "r²SCAN+rVV10": -3.581, "PBEsol": -3.547, "RPBE": -2.738}, {"member": "Mo", "r²SCAN+rVV10": -4.809, "PBEsol": -5.862, "RPBE": -4.59}, {"member": "Ru", "note": "Its own record lists a doubt.", "r²SCAN+rVV10": -5.052, "PBEsol": -5.99, "RPBE": -4.568}, {"member": "Ag", "r²SCAN+rVV10": -2.969, "PBEsol": -2.897, "RPBE": -2.106}, {"member": "Ta", "r²SCAN+rVV10": -7.78, "PBEsol": -8.349, "RPBE": -6.984}, {"member": "W", "r²SCAN+rVV10": -6.537, "PBEsol": -7.354, "RPBE": -6.061}, {"member": "Ir", "r²SCAN+rVV10": -5.841, "PBEsol": -6.588, "RPBE": -5.183}, {"member": "Pt", "r²SCAN+rVV10": -5.444, "PBEsol": -5.689, "RPBE": -4.531}, {"member": "Au", "r²SCAN+rVV10": -3.652, "PBEsol": -3.564, "RPBE": -2.659}], "agreement": {"margin": 0.02, "all methods": {"on_each_member's_sign": {"agree": 14, "disagree": 0}, "on_each_pair's_order": {"agree": 81, "disagree": 9, "too_close_to_tell": 1}}, "PBEsol against r²SCAN+rVV10": {"on_each_member's_sign": {"agree": 14, "disagree": 0}, "on_each_pair's_order": {"agree": 83, "disagree": 6, "too_close_to_tell": 2}, "mean_difference": -0.483, "mean_absolute_difference_as_percent_of_the_mean_size": 10.7, "mean_absolute_difference_in_changes_between_members_as_percent_of_their_mean_size": 30.6}, "RPBE against r²SCAN+rVV10": {"on_each_member's_sign": {"agree": 14, "disagree": 0}, "on_each_pair's_order": {"agree": 83, "disagree": 8}, "mean_difference": 0.621, "mean_absolute_difference_as_percent_of_the_mean_size": 13.0, "mean_absolute_difference_in_changes_between_members_as_percent_of_their_mean_size": 18.6}}}]}